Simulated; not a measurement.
{"formula": "Nb4W3Mo2", "space_group": "P-3m1", "property": "relaxed structure and formation energy", "method": {"name": "r²SCAN", "program": "dft", "known_error": "On alloys and other crystals with few anions or none in our tests, it missed measured formation enthalpies by 0.05 eV per atom and volumes by 1.5% on average. Its competing phases and elements may have used any of our builds. Put on one zero, their energies agreed within 0.13 meV per atom in nine of ten, but about one magnetic run in fifty ended in another state."}, "notes": ["A learned potential took the relaxation's first steps, and DFT finished it. No distortion of lower symmetry was looked for, except any that an order of spins or orbitals brings, so the crystal may be unstable against one.", "The values with spin–orbit coupling rest on a further run, with no atom moved. All the others leave it out.", "The hull is built from a list of measured and predicted phases of these elements, in the same method. Most of those were relaxed by a learned potential and then loosely by DFT, which in a few left the potential's cell as it was.", "In our tests the cohesive energies of 22 transition metals missed by 0.4 eV per atom on average, and a compound carries its elements' errors in proportion.", "The states at the Fermi level are averaged over about 0.1 eV.", "A label such as Nb1 counts that element's sites, in the structure's order.", "The formation energy is relative to bcc Nb, bcc W and bcc Mo.", "Our list of phases has no other structure of this formula, so none was compared."], "structure": {"cell": {"a": 4.536, "c": 8.403}, "sites": [["Nb", "2c", 0, 0, 0.3304], ["Nb", "2d", "1/3", "2/3", 0.1107], ["W", "1a", 0, 0, 0], ["W", "2d", "1/3", "2/3", 0.4514], ["Mo", "2d", "1/3", "2/3", 0.7732]], "relaxed_in": "r²SCAN", "before_relaxation": {"source": "a calculated one from the Alexandria database", "space_group": "P-3m1", "cell": {"a": 4.559, "c": 8.451}, "sites": [["Nb", "2c", 0, 0, 0.3305], ["Nb", "2d", "1/3", "2/3", 0.1106], ["W", "1a", 0, 0, 0], ["W", "2d", "1/3", "2/3", 0.4513], ["Mo", "2d", "1/3", "2/3", 0.7735]]}}, "values": {"formation_energy_eV_per_atom": -0.092, "energy_above_hull_meV_per_atom": 1, "cohesive_energy_eV_per_atom": 6.86, "band_gap_eV": 0.0, "states_at_fermi_level_per_eV_per_atom": 0.5, "unenhanced_sommerfeld_coefficient_mJ_per_K2_per_mol_of_atoms": 1.18, "density_g_per_cm3": 12.36, "volume_Å3_per_atom": 16.64, "magnetic_order": "none", "formation_energy_with_spin_orbit_eV_per_atom": -0.083, "band_gap_with_spin_orbit_eV": 0.0, "states_at_fermi_level_with_spin_orbit_per_eV_per_atom": 0.52, "dimensions_of_bonding": 3, "is_polar": false, "nearest_neighbours_Å": {"W–Mo": 2.7, "Nb–Mo": 2.76, "Nb–W": 2.78}, "neighbours": {"Nb1": "3 Mo at 2.76 Å, 7 W (1 at 2.78, 3 at 2.81 and 3 at 3.20 Å) and 4 Nb (1 at 2.85 and 3 at 3.20 Å)", "Nb2": "4 W (3 at 2.78 and 1 at 2.86 Å), 4 Mo (3 at 2.79 and 1 at 2.84 Å) and 6 Nb (3 at 3.20 and 3 at 3.21 Å)", "W1": "8 Nb at 2.78 Å and 6 Mo at 3.24 Å", "W2": "4 Mo (1 at 2.70 and 3 at 3.23 Å), 3 W at 2.74 Å and 7 Nb (3 at 2.81, 1 at 2.86 and 3 at 3.20 Å)", "Mo": "7 W (1 at 2.70, 3 at 3.23 and 3 at 3.24 Å) and 7 Nb (3 at 2.76, 3 at 2.79 and 1 at 2.84 Å)"}, "lowest_mixture_of_other_formulas": [{"formula": "Nb3W2Mo3", "space_group": "Immm", "share_of_atoms": 0.485, "formation_energy_eV_per_atom": -0.117, "structure_is_by_analogy": true}, {"formula": "NbW", "space_group": "Fd-3m", "share_of_atoms": 0.424, "formation_energy_eV_per_atom": -0.058, "structure_is_from": "OQMD"}, {"formula": "Nb5Mo4", "space_group": "P-3m1", "share_of_atoms": 0.091, "formation_energy_eV_per_atom": -0.125, "structure_is_by_analogy": true}], "energy_above_that_mixture_meV_per_atom": 1}, "notes_on_the_results": {"notes": ["The relaxed crystal is itself among the listed phases, one from Alexandria.", "No lower state came from starting with parallel or opposed spins."]}, "run_times": {"relaxation_and_ground_state": ["The learned potential PET-MAD, first guess at the structure, which DFT may not use (9 atoms): 12 s on 4 vCPUs (Intel Xeon).", "r²SCAN single point, 11 runs: from 5 s (9 atoms, 243 k-points, light settings) to 39 s (18 atoms, 144 k-points, spin-polarised, light settings) on 4 vCPUs, summing to 2.2 min.", "r²SCAN single point (18 atoms, 144 k-points, spin-polarised, light settings): 8 s on 16 vCPUs (AMD EPYC).", "r²SCAN relaxation (9 atoms, 320 k-points, 6 steps): 12 s on 4 vCPUs (Intel Xeon 6975P-C).", "r²SCAN single point with band energies (9 atoms, 375 k-points, bands at 208 k-points): 22 s on 4 vCPUs (Intel Xeon 6975P-C).", "r²SCAN single point with density of states (9 atoms, 196 k-points, 1,568-point k-mesh for the density of states): 11 s on 4 vCPUs (AMD EPYC 9R45).", "r²SCAN+SOC single point with density of states (9 atoms, 196 k-points, 1,568-point k-mesh for the density of states): 3 s on one H100 GPU.", "Together these used 15 vCPU-minutes and 3 s of an H100."]}}